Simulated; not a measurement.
{"formula": "TlPdIO6", "space_group": "P312", "property": "Bader charges", "method": {"name": "r²SCAN, with Bader's analysis of the density", "program": "our DFT code", "known_error": "In our tests on over 100 crystals, our DFT code's and VASP's mean charges of an element differed by 0.01 e in the median, and by about 0.3 e at most, in perchlorates, where our DFT code's match a calculation with all the electrons."}, "notes": ["A Bader charge is not an oxidation state: in a salt it's usually smaller, and in an alloy it also counts how the atoms share the space.", "Our own script averages the atoms' charges, and gives any maximum of the density on a bond between two like atoms of a non-metal or metalloid to those atoms.", "The values leave out spin–orbit coupling.", "The remaining notes are on the crystal's structure and ground state.", "In our tests on compounds of Rh, Ir, Pd, Pt or Au with oxygen or a halogen, the gap in r²SCAN was typically 30 to 50% narrower than HSE06's, which may itself be too wide."], "structure": {"cell": {"a": 5.158, "c": 6.268}, "sites": [["Tl", "1a", 0, 0, 0], ["Pd", "1d", "1/3", "2/3", 0.5], ["I", "1f", "2/3", "1/3", 0.5], ["O", "6l", 0.3777, 0.0148, 0.6714]], "relaxed_in": "r²SCAN", "starting_structure": "a calculated one from the Alexandria database"}, "values": {"mean_charges_e": {"Tl": 0.91, "Pd": 1.52, "I": 3.49, "O": -0.99}, "mean_basin_volumes_Å3": {"Tl": 31.4, "Pd": 11.3, "I": 8.9, "O": 14.8}}, "ground_state": {"method": "r²SCAN", "program": "our DFT code", "energy_above_hull_meV_per_atom": 61, "magnetic_order": "none"}, "notes_on_the_results": {"notes": ["The basins leave out 3% of the cell, where the density is under 0.001 electrons per bohr³."]}, "run_times": {"this_property": ["Our DFT code, r²SCAN single point with Bader charges (9 atoms, 294 k-points): 16 s on 4 vCPUs (Intel Xeon)."]}}